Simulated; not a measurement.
{"property": "migration barrier, by several methods", "host": "Y2O3", "host_structure": "bixbyite", "defect": "interstitial As", "charge": -1, "unpaired_electrons": 0, "definition": "The highest point of the lowest path that was found on which the guest can travel without end in at least one direction, counted from the defect's lowest form (a form is a relaxed local minimum), at a fixed charge and spin. As for diffusion in equilibrium, the path needn't pass through that form, though a guest that starts there has to get out of it first. The guest may take a host atom's site while that atom stays beside it (within 3.3 Å for the lowest form, unless the path has a lower one, and about 4.7 Å on the way, or 0.3 Å more in the larger cell). It leaves out the energy to form the defect, and any trapping at others. That path is r²SCAN's, for travel in all three dimensions. A rough first look in r²SCAN tried the charges +5, +3, +1 and −1. This one was taken as the lowest of those over part of the gap. It needn't be the stable one at a given Fermi level.", "in_every_method": "The structures are r²SCAN's, in fixed supercells on the host's r²SCAN lattice, and the other methods' values are at those. A method shares the doubts of those that it builds on. There is no zero-point, thermal or spin–orbit term, and the two functionals have no added dispersion term. The values are for supercells with no spin polarisation, and a state with opposite moments on two parts of the defect can be lower. A charged cell has a uniform background, and no correction, which would nearly cancel in a barrier.", "check_against_measurements": "The only measured barriers of interstitials in oxides were of H, Li and He in TiO₂, SnO₂ and In₂O₃. The methods agreed far better with each other than with those. The search can miss a lower form or path, which no later method would mend, and a measured barrier can include trapping or be along a harder direction.", "methods": [{"method": "r²SCAN", "program": "dft", "how": "Plane-wave PAW DFT, on the host's r²SCAN lattice, with the supercell fixed and all atoms free. Forms were relaxed from many starts and joined by climbing-image elastic bands, in r²SCAN at 420 eV, in 80 sites with one mean-value k-point. The search then went on from its low forms and hops in 320 sites with the Γ point. In all it took 127 relaxations and 95 bands in r²SCAN. r²SCAN's barrier is from single points on the deciding structures, at 520 eV with one mean-value k-point. Those runs were made earlier, and aren't among the times below.", "known_error": "It missed 5 measured barriers in oxides by 0.42 eV on average (at worst 1.16 too low).", "barrier_eV": 1.16}, {"method": "HSE06", "program": "dft", "how": "r²SCAN's value, plus the change from r²SCAN to HSE06 in self-consistent single points, in 80 sites at 520 eV with one mean-value k-point.", "known_error": "It missed 5 measured barriers in oxides by 0.44 eV on average (at worst 1.17 too low).", "barrier_eV": 1.21}, {"method": "RPA+ on r²SCAN's orbitals", "program": "dft", "how": "r²SCAN's value, plus the change from r²SCAN to exact exchange with random-phase correlation and a local short-range correction, evaluated once on r²SCAN's orbitals. That is for the whole cell of 80 sites at 500 eV, without the cores' correlation, at the one k-point (½, ½, 0).", "known_error": "It missed 5 measured barriers in oxides by 0.47 eV on average (at worst 1.16 too low). Another k-point moved its change by up to 0.24 eV in a test with a small gap, and by 0.03 or less in four others.", "barrier_eV": 1.17, "each_run_with_its_scf": ["16.9 minutes on 32 vCPUs, with 19 GiB", "16.3 minutes on 32 vCPUs, with 19 GiB"]}, {"method": "RPA+ on HSE06's orbitals", "program": "dft", "how": "HSE06's value, plus the change from HSE06 to exact exchange with random-phase correlation and a local short-range correction, evaluated once on HSE06's orbitals. That is for the whole cell of 80 sites at 500 eV, without the cores' correlation, at the one k-point (½, ½, 0).", "known_error": "It missed 5 measured barriers in oxides by 0.47 eV on average (at worst 1.16 too low). Other k-points moved its change by up to 0.05 eV in five hops in Si and Ge.", "barrier_eV": 1.18, "each_run_with_its_scf": ["21.2 minutes on 32 vCPUs, with 22 GiB", "20.7 minutes on 32 vCPUs, with 22 GiB"]}, {"method": "CCSD(T) embedded in RPA+", "program": "dft", "how": "The value in RPA+ on HSE06's orbitals, plus the change when coupled cluster with singles, doubles and perturbative triples replaces it for 64 electrons on and around 1 As, 2 O and 4 Y, in the same cell and at the same k-point. It keeps about 8 to 11 virtual natural orbitals for each occupied one, with an MP2 correction for more. The rest of the crystal stays in RPA+.", "known_error": "It missed 5 measured barriers in oxides by 0.46 eV on average (at worst 1.13 too low). A larger region or more virtual orbitals moved it by up to 0.03 eV in five simple closed-shell hops.", "barrier_eV": 1.21, "each_run_with_its_scf_and_rpa": ["72.6 minutes on 32 vCPUs, with 39 GiB", "54.4 minutes on 32 vCPUs, with 39 GiB"]}], "warnings_in_those_runs": {"correlation_precision": "With these settings, the correlated method runs partly below double precision."}, "structures": {"about": "r²SCAN's places in the smaller cell, in Å, of the atoms near the change, at the minimum and then at the saddle, where like atoms are paired by nearness. The saddle needn't lie beside the minimum, so the arrows needn't show a single hop, and an atom's periodic image may be nearer to the guest than the place that is shown. A star marks CCSD(T)'s region.", "unit_cell_ang": [[10.609, 0.0, 0.0], [0.0, 10.609, 0.0], [0.0, 0.0, 10.609]], "supercell_ang": [[0.0, 10.609, 0.0], [10.609, 0.0, 0.0], [0.0, 0.0, -10.609]], "atoms": ["As* 0.00 0.00 0.00 → -0.12 0.51 0.29", "O* 0.46 1.50 1.38 → 0.91 0.81 1.86", "O* 0.10 -1.45 -1.34 → 0.39 -1.33 -1.31", "Y* 1.70 2.85 2.49 → 1.74 2.75 2.47", "Y* -0.96 0.41 2.76 → -1.04 0.41 2.89", "Y* -0.96 2.71 0.05 → -1.16 2.97 0.12", "Y* 2.52 0.20 0.20 → 2.38 0.05 0.12", "O 0.56 1.74 4.10 → 0.52 1.83 4.16", "O 3.43 1.49 1.74 → 3.49 1.41 1.60", "O 0.07 4.19 1.59 → 0.09 4.07 1.64", "Y -1.05 -2.58 0.16 → -0.90 -2.44 0.14", "O -2.20 1.44 -1.55 → -2.11 1.43 -1.48", "Y -1.07 -0.18 -2.62 → -0.96 -0.23 -2.60", "O -2.45 1.73 1.49 → -2.56 1.83 1.55", "O 0.10 -1.17 3.91 → 0.06 -1.17 3.95", "O -2.18 -1.23 1.79 → -2.15 -1.21 1.80", "Y -3.25 0.11 0.13 → -3.23 0.14 0.16", "O 2.98 -1.53 1.54 → 2.95 -1.59 1.51", "O -2.61 -1.51 -1.24 → -2.47 -1.48 -1.23"]}, "run_times": ["r²SCAN single point, in the DFT code, 2 runs (81 atoms): 10 to 11 s each on 16 vCPUs (AMD EPYC).", "HSE06 single point, in the DFT code, 2 runs (81 atoms): 54 to 57 s each on 16 vCPUs (AMD EPYC).", "RPA+ single point on r²SCAN's orbitals, in the DFT code, 2 runs (81 atoms): 977 to 1,017 s each on 32 vCPUs (AMD EPYC).", "RPA+ single point on HSE06's orbitals, in the DFT code, 2 runs (81 atoms): 1,242 to 1,272 s each on 32 vCPUs (AMD EPYC).", "CCSD(T) within RPA+ single point on HSE06's orbitals, in the DFT code, 2 runs (81 atoms): 3,266 to 4,355 s each on 32 vCPUs (AMD EPYC)."]}